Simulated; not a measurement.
{"formula": "LaPtSi", "space_group": "P2_13", "property": "Bader charges", "method": {"name": "r²SCAN, with Bader's analysis of the density", "program": "our DFT code", "known_error": "In our tests on over 100 crystals, our DFT code's and VASP's mean charges of an element differed by 0.01 e in the median, and by about 0.3 e at most, in perchlorates, where our DFT code's match a calculation with all the electrons."}, "notes": ["A Bader charge is not an oxidation state: in a salt it's usually smaller, and in an alloy it also counts how the atoms share the space.", "Our own script averages the atoms' charges, and gives any maximum of the density on a bond between two like atoms of a non-metal or metalloid to those atoms.", "Electrons between the atoms, as in an electride, count as an atom's unless the density has a maximum there.", "The values leave out spin–orbit coupling."], "values": {"mean_charges_e": {"La": 1.57, "Pt": -2.11, "Si": 0.54}, "mean_basin_volumes_Å3": {"La": 22.7, "Pt": 29.4, "Si": 15.2}}, "structure": {"cell": {"a": 6.456}, "sites": [["La", "4a", 0.1073, 0.1073, 0.1073], ["Pt", "4a", 0.4166, 0.4166, 0.4166], ["Si", "4a", 0.8265, 0.8265, 0.8265]], "relaxed_in": "r²SCAN", "starting_structure": "a calculated one from the Alexandria database"}, "ground_state": {"method": "r²SCAN", "program": "our DFT code", "energy_above_hull_meV_per_atom": 0, "magnetic_order": "none"}, "run_times": {"this_property": ["Our DFT code, r²SCAN single point with Bader charges (12 atoms, 432 k-points): 38 s on 4 vCPUs (AMD EPYC)."]}}